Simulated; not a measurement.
{"formula": "Ti3NiGa2C", "space_group": "Fd-3m", "property": "electric field gradients and quadrupole couplings", "method": {"name": "r²SCAN", "program": "our DFT code", "known_error": "In our tests on 74 crystals, 83 quadrupole couplings of various elements lay typically 10% from the measured ones, and within 25% four times in five, though small ones can be far off."}, "notes": ["The gradients are for atoms at rest. Vzz is the tensor's principal value of largest size. A coupling is the size of eQVzz/h, for the isotope's tabulated quadrupole moment Q (Stone, IAEA, INDC(NDS)-0833, 2021).", "The gradient at Ni is less sure than the known error says. In our repeats of gradients over 0.3 × 10²¹ V/m² that passed our other checks, our DFT code's and VASP's sizes differed by over a quarter at 17 of 48 sites of Ni and 12 of 44 of Ir, against 4% of all others."], "caution": "Some of these results are doubtful; see the notes after them.", "structure": {"origin_choice": 2, "cell": {"a": 11.349}, "sites": [["Ti", "48f", 0.434, 0.125, 0.125], ["Ni", "16c", 0, 0, 0], ["Ga", "32e", 0.2092, 0.2092, 0.2092], ["C", "16d", 0.5, 0.5, 0.5]], "relaxed_in": "r²SCAN", "starting_structure": "a guess, made by putting other elements into another crystal's structure, and relaxing or resizing it with learned potentials"}, "values": {"sites": {"Ti": {"Vzz_1e21_V_per_m2": -6.01, "asymmetry": 0.32, "isotope": "49Ti", "quadrupole_coupling_size_MHz": 35.9, "highest_NQR_line_MHz": 7.61}, "Ni": {"Vzz_1e21_V_per_m2": -1.62, "asymmetry": 0.0, "isotope": "61Ni", "quadrupole_coupling_size_MHz": 6.35, "highest_NQR_line_MHz": 3.17}, "Ga": {"Vzz_1e21_V_per_m2": 2.61, "asymmetry": 0.0, "Vzz_axis": "along ⟨111⟩", "isotope": "69Ga", "quadrupole_coupling_size_MHz": 10.8, "highest_NQR_line_MHz": 5.39}, "C": {"Vzz_1e21_V_per_m2": -0.29, "asymmetry": 0.0}}}, "ground_state": {"method": "r²SCAN", "program": "our DFT code", "energy_above_hull_meV_per_atom": 0, "magnetic_order": "none"}, "notes_on_the_results": {"notes": ["Among the atoms of Ga, Vzz lies along 4 different directions.", "By Löwdin's projections, Ga's p orbital along the axis of Vzz holds 0.82 electrons, and the two across it 0.94 each on average. These counts move charge from anions to cations, so they compare only between sites with like neighbours, and to about 0.03 electron. In our tests an imbalance of under 0.2 electron followed the gradient poorly.", "At Ti, Ni and C, a coarser mesh of k-points may change the gradient by up to a quarter, or by 0.04 × 10²¹ V/m² where it is small."]}, "run_times": {"this_property": ["Our DFT code, r²SCAN single point with electric field gradients (28 atoms, 7×7×7 k-mesh): 21 s on 16 vCPUs (Intel Xeon).", "Our DFT code, r²SCAN single point with electric field gradients (28 atoms, 5×5×5 k-mesh): 37 s on 4 vCPUs (Intel Xeon).", "Our DFT code, r²SCAN single point (28 atoms, 6×6×6 k-mesh): 83 s on 4 vCPUs (Intel Xeon).", "Together these used 14 vCPU-minutes."]}}